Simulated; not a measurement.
{"formula": "RuAs2", "space_group": "Pnnm", "property": "relaxed structure and ground state", "method": {"name": "rev-vdW-DF2", "program": "VASP 6.6.1", "in_general": "The crystal is relaxed with density functional theory in VASP, a plane-wave PAW code, using rev-vdW-DF2, a nonlocal van der Waals functional, with spin. DFT starts from a learned potential's guess (PET-MAD or PET-OMat) where that lies near the starting structure, and from the starting structure too where the guess goes far. A few collinear magnetic orders are tried wherever a moment survives, and the relaxation keeps the starting symmetry unless such an order lowers it. All this is at 0 K, for perfectly ordered crystals, without zero-point energy, spin–orbit coupling or a Hubbard U. VASP gives the energies, forces and stresses, and our own optimiser moves the atoms and the cell, with the stress corrected for the finite cutoff."}, "structure": {"cell": {"a": 5.464, "b": 6.217, "c": 2.999}, "sites": [["Ru", "2a", 0, 0, 0], ["As", "4g", 0.1708, 0.3655, 0]], "relaxed_in": "rev-vdW-DF2", "starting_structure": "a measured one from the Crystallography Open Database", "before_relaxation": {"space_group": "Pnnm", "cell": {"a": 5.428, "b": 6.183, "c": 2.968}, "sites": [["Ru", "2a", 0, 0, 0], ["As", "4g", 0.17, 0.3666, 0]]}}, "values": {"volume_Å3_per_atom": 16.98, "density_g_per_cm3": 8.18, "formation_energy_eV_per_atom": -0.371, "band_gap_eV": 0.44, "least_direct_gap_eV": 0.78, "magnetic_order": "none"}, "measured": ["Measured at an unlisted temperature: a = 5.428 Å, b = 6.183 Å and c = 2.968 Å (Acta Chemica Scandinavica A 31, 253, 1977; COD 9009914). The relaxed volume is 2.3% larger. In the measured cell, the relaxed fractional coordinates put every atom within 0.01 Å of its measured place."], "notes_on_the_results": {"notes": ["Relaxed RuAs₂: space group Pnnm, 6 atoms in the primitive cell, 16.98 Å³ per atom, 8.18 g/cm³", "Neighbours: Ru has 6 As (2 at 2.46 and 4 at 2.49 Å) and 2 Ru at 3.00 Å [RuAs₆ octahedron, angles 74 to 106°]. As has 3 Ru (1 at 2.46 and 2 at 2.49 Å) and 1 As at 2.51 Å.", "Formation energy: −0.371 eV per atom, from hcp Ru (space group P6_3/mmc) and grey As (space group R-3m).", "Magnetism: no moments survive from a start with parallel spins.", "Band gap (rev-vdW-DF2): 0.44 eV, indirect, from a point near k = (0.5, 0.5, 0.16) to a point near k = (0, 0, 0.25). The least direct gap is 0.78 eV, at a point near k = (0, 0.25, 0.26). Here k is in the reciprocal axes of the conventional cell."]}, "run_times": {"this_calculation": ["VASP, rev-vdW-DF2 single point, 3 runs (6 atoms): from 25 s (54 k-points, spin-polarised, light settings) to 42 s (256 k-points) on 16 vCPUs, summing to 1.8 min.", "The learned potential PET-OMat, finite-difference Hessian to precondition DFT's relaxation (6 atoms): 7 s on 4 vCPUs (Intel Xeon).", "VASP, rev-vdW-DF2 relaxation (6 atoms, 108 k-points, 4 steps): 2.1 min on 16 vCPUs (AMD EPYC).", "VASP, rev-vdW-DF2 single point with band energies (6 atoms, 200 k-points, bands at 313 k-points): 2.0 min on 16 vCPUs (AMD EPYC).", "Together these used 95 vCPU-minutes."]}}